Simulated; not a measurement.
{"formula": "CaAg2HgBr6", "space_group": "R3", "property": "band gap", "method": {"name": "HSE06, without phonons or spin–orbit coupling, but for the values that name the coupling", "program": "dft", "known_error": "In our tests on 80 compounds of Cu or Ag, HSE06 missed the measured gap by 0.35 eV on average, and was usually too narrow."}, "notes": ["The change that spin–orbit coupling makes to the gap is from HSE06 made self-consistent with it."], "structure": {"cell": {"a": 7.112, "c": 19.467}, "sites": [["Ag", "3a", 0, 0, 0], ["Ag", "3a", 0, 0, 0.4985], ["Ca", "3a", 0, 0, 0.6895], ["Hg", "3a", 0, 0, 0.1928], ["Br", "9b", 0.0017, 0.6891, 0.0976], ["Br", "9b", 0.0136, 0.3469, 0.2616]], "relaxed_in": "r²SCAN+rVV10", "starting_structure": "a calculated one from the Alexandria database"}, "values": {"band_gap_eV": 2.17, "gap_type": "direct", "valence_top_at": "Γ", "conduction_bottom_at": "Γ", "least_direct_gap_eV": 2.17, "band_gap_with_spin_orbit_eV": 2.15, "least_direct_gap_with_spin_orbit_eV": 2.15}, "ground_state": {"method": "r²SCAN+rVV10", "program": "dft", "energy_above_hull_meV_per_atom": 40, "band_gap_eV": 1.35, "band_gap_with_spin_orbit_eV": 1.35, "magnetic_order": "none"}, "run_times": {"this_property": ["HSE06 single point, 2 runs (10 atoms): 13 s (16 k-points) and 35 s (4×4×4 k-mesh) on 16 vCPUs (Intel Xeon).", "HSE06+SOC single point (10 atoms, 16 k-points): 99 s on 16 vCPUs (Intel Xeon).", "Together these used 39 vCPU-minutes."]}}